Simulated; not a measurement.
{"formula": "BaBiSbO6", "space_group": "P-31c", "property": "point defect", "of": {"defect": "Sb vacancy"}, "method": {"name": "DD-RSH-CAM supercell at one k-point, with the atoms held where r²SCAN left them after a search in PBEsol, and corrected for its size", "program": "VASP 6.6.1, with our DFT code for the band gap and the permittivities, and pydefect 0.10.1 for the correction"}, "notes": ["Charges from +3 to −5 were calculated, in a supercell of 54 atoms whose images lie 9.5 Å apart. There, at one mean-value k-point, away from Γ, VASP relaxed 74 defect structures with PBEsol, and then, with r²SCAN, the best at each charge that the defect held. A relaxation stops, often at its first step in the second functional, once it is predicted to gain under 4 meV more in the first or 8 meV in the second, and that gain is counted. One that runs out of steps may have up to 50 meV left. The size correction (after Kumagai and Oba) uses a static permittivity of 8.1 to 11.6 by axis.", "Each charge's spin was chosen at a k-point that splits degenerate levels, and in PBEsol unless another came close there, so a higher one may be the true one. Only the nearest neighbours are listed, so longer bonds may be left out.", "In our tests on nine oxides of Zn, Cd or main-group metals, DD-RSH-CAM's gap was always wider than the measured one, by 0.7 eV on average. So this gap may be too wide, and levels may lie nearer one edge or both than is given.", "The remaining notes are on the crystal's structure and ground state.", "The gap in r²SCAN is typically 20 to 30% too narrow, by our tests."], "caution": "Some of these results are doubtful; see the notes after them.", "structure": {"cell": {"a": 5.469, "c": 11.574}, "sites": [["Ba", "2b", 0, 0, 0], ["Bi", "2c", "1/3", "2/3", 0.25], ["Sb", "2d", "2/3", "1/3", 0.25], ["O", "12i", 0.0149, 0.39, 0.6507]], "relaxed_in": "r²SCAN", "starting_structure": "a calculated one from the Alexandria database"}, "values": {"host_band_gap_eV": 4.94, "stable_charges": null, "transition_levels": [{"charges": "+3/+1", "above_valence_band_eV": 2.89, "below_conduction_band_eV": 2.06}, {"charges": "+1/0", "above_valence_band_eV": 3.24, "below_conduction_band_eV": 1.71}, {"charges": "0/-5", "above_valence_band_eV": null, "below_conduction_band_eV": null}]}, "ground_state": {"method": "r²SCAN", "program": "our DFT code", "energy_above_hull_meV_per_atom": 3, "magnetic_order": "none"}, "notes_on_the_results": {"notes": ["VASP then ran DD-RSH-CAM on nine of the defect's structures and on the perfect cell, with the atoms held. Those are the states that were stable in r²SCAN or might become so, and the hybrid hasn't tested any other charge. The valence-band top is the perfect cell's highest level, moved by r²SCAN's step from its k-point to the true top, and the gap of 4.9 eV is DD-RSH-CAM's by our DFT code. These values leave out spin–orbit coupling, which widens the ground state's gap by 0.03 eV. DD-RSH-CAM's share of exact exchange falls from 100% at short range to 28% at long range, which is the inverse of the crystal's electronic permittivity, and is half way between at 0.4 Å.", "The study in r²SCAN has these doubts. The closed shell at a charge of −1 came out unstable beside a stable open one, from whose structure it wasn't started. So a lower form or spin of it may have been missed, and its energy and levels aren't settled. The closed shell at a charge of −3 came out unstable beside a stable open one, from whose structure it wasn't started. So a lower form or spin of it may have been missed, and its energy and levels aren't settled. The hybrid ran only on its structures, so a level beside a charge of −1 and −3 isn't settled here either.", "As the Fermi level rises through the gap, the defect's charge seems to go from +3 to +1, then 0, then −5. (+3/+1) lies 2.89 eV above the valence-band top and 2.06 eV below the conduction-band bottom. It takes more than one electron at once (negative U), and there the charge +2 lies 0.28 eV higher. (+1/0) lies 3.24 eV above the valence-band top and 1.71 eV below the conduction-band bottom. (0/−5) isn't settled, and came out 4.10 eV above the valence-band top and 0.84 eV below the conduction-band bottom. It takes more than one electron at once (negative U), and there the charge −1 lies 0.45 eV higher, −2 lies 0.33 eV higher, −3 lies 1.16 eV higher and −4 lies 0.75 eV higher.", "Counting from the valence-band top, the study from r²SCAN's energies, in HSE06's gap of 3.4 eV, has (+3/+2) at 0.81 eV; (+2/+1) at 1.41 eV; (+1/0) at 2.28 eV; (0/−2) at 3.04 eV; (−2/−5) at 3.19 eV. That puts (+3/+2) 2.55 eV, (+2/+1) 1.94 eV, (+1/0) 1.08 eV, (0/−2) 0.32 eV and (−2/−5) 0.16 eV below HSE06's conduction-band bottom. Not all of that study's levels are settled.", "At a charge of −5, one O atom nearby moves 2.0 Å, into the empty site, and then has 2 O at 1.45 Å, while one other O atom moves 1.0 Å away from the site. At a charge of 0, with one unpaired electron and 65% of the atoms' spin on four O, one O atom nearby moves 1.6 Å, and then has 2 O at 1.42 Å, while one other O atom moves 1.5 Å, and 6 atoms have between them formed 4 O–O bonds of 1.40 to 1.43 Å. At a charge of +1, one O atom nearby moves 1.6 Å, and then has 2 O at 1.42 to 1.44 Å, while one other O atom moves 1.6 Å, and 6 atoms have between them formed 4 O–O bonds of 1.41 to 1.45 Å. At a charge of +3, with four unpaired electrons and 73% of the atoms' spin on six O, one O atom nearby moves 3.2 Å, into the empty site, and then has 1 O at 1.23 Å, while 3 other O atoms move 2.0 to 3.0 Å, and 6 atoms have between them formed 3 O–O bonds of 1.23 to 1.29 Å.", "At a charge of +3, DD-RSH-CAM leaves a force of 3.8 eV/Å, net of any in the perfect cell, on an atom, so that state might gain up to some tenths of an eV by relaxing.", "At a charge of −3 or above, the vacancy's holes can bond the anions around it in many ways. So further starting structures brought those anions together, or moved one towards the empty site. The most promising new structures, if any, were also relaxed in r²SCAN, and count where it finds them clearly lower. A still lower one isn't ruled out. At a charge of −5 the correction for the cell's size is 2.8 eV. It takes the charge as a point, and hasn't been tested here at so high a charge, so what rests on that state is less sure than usual.", "In r²SCAN another spin lay about as low at a charge of +1. The hybrid wasn't run with that spin, so such a charge may be more stable than it seems here."], "on_the_method": {"known_error": "This sort of defect wasn't checked systematically, but donors' levels deeper than 0.1 eV were 0.4 eV from measured ones on average, and anion vacancies' 0.2 eV."}}, "run_times": {"this_property": ["Our DFT code, r²SCAN DFPT permittivity and Born charges with their ground state (18 atoms, 75 k-points, further k-points of its own for the field's response): 16 s on 16 vCPUs (AMD EPYC).", "Our DFT code, RPA@r²SCAN dielectric matrix at one q-point with its ground state (18 atoms, 4 k-points, 1,251 empty bands, 150 eV screening cutoff): 27 s on 16 vCPUs (AMD EPYC).", "Our DFT code, DD-RSH-CAM single point (18 atoms, 48 k-points): 47 s on 16 vCPUs (AMD EPYC).", "Our DFT code, DD-RSH-CAM's screened stand-in single point with band energies (18 atoms, 48 k-points, bands at 1 k-point): 82 s on 16 vCPUs (AMD EPYC).", "Our DFT code, r²SCAN single point (18 atoms, 48 k-points): 9 s on 4 vCPUs (AMD EPYC).", "Our DFT code, HSE06 single point with band energies (18 atoms, 48 k-points, bands at 1 k-point): 61 s on 16 vCPUs (AMD EPYC).", "Our DFT code, r²SCAN single point with band energies (18 atoms, 75 k-points, bands at 4 k-points): 12 s on 4 vCPUs (AMD EPYC).", "Our DFT code, r²SCAN DFPT Γ-point phonons, permittivity and Born charges with their ground state (18 atoms, 75 k-points, further k-points of its own for the field's response): 55 s on 16 vCPUs (AMD EPYC).", "pydefect, finite-size charge corrections, 99 runs: 2 to 4 s each on 4 vCPUs, summing to 3.8 min.", "Its runs, timed or not, include those on the perfect crystal, and the semilocal search for the defect's structures."]}}